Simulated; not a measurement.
{"formula": "LaRuB2", "space_group": "Cmcm", "property": "relaxed structure and formation energy", "method": {"name": "r²SCAN", "program": "dft", "known_error": "On alloys and other crystals with few anions or none in our tests, it missed measured formation enthalpies by 0.05 eV per atom and volumes by 1.5% on average. Its competing phases and elements may have used any of our builds. Put on one zero, their energies agreed within 0.13 meV per atom in nine of ten, but about one magnetic run in fifty ended in another state."}, "notes": ["A learned potential took the relaxation's first steps, and DFT finished it. No distortion of lower symmetry was looked for, except any that an order of spins or orbitals brings, so the crystal may be unstable against one.", "The hull is built from a list of measured and predicted phases of these elements, in the same method. Most of those were relaxed by a learned potential and then loosely by DFT, which in a few left the potential's cell as it was.", "In our tests the cohesive energies of 22 transition metals missed by 0.4 eV per atom on average, and a compound carries its elements' errors in proportion.", "The states at the Fermi level are averaged over about 0.1 eV.", "The formation energy is relative to double hcp La, hcp Ru and α-rhombohedral B."], "values": {"formation_energy_eV_per_atom": -0.455, "energy_above_hull_meV_per_atom": 120, "cohesive_energy_eV_per_atom": 6.11, "band_gap_eV": 0.0, "states_at_fermi_level_per_eV_per_atom": 0.43, "unenhanced_sommerfeld_coefficient_mJ_per_K2_per_mol_of_atoms": 1.0, "density_g_per_cm3": 7.53, "volume_Å3_per_atom": 14.42, "magnetic_order": "none", "dimensions_of_bonding": 3, "is_polar": false, "nearest_neighbours_Å": {"B–B": 1.77, "Ru–B": 2.17, "La–B": 2.85}, "neighbours": {"La": "6 B (4 at 2.85 and 2 at 2.99 Å), 4 La (2 at 3.21 and 2 at 3.40 Å) and 7 Ru (1 at 3.38, 4 at 3.40 and 2 at 3.48 Å)", "Ru": "6 B (2 at 2.17 and 4 at 2.19 Å), 2 Ru at 3.21 Å and 7 La (1 at 3.38, 4 at 3.40 and 2 at 3.48 Å)", "B": "3 B (1 at 1.77 and 2 at 1.90 Å), 3 Ru (1 at 2.17 and 2 at 2.19 Å) and 3 La (2 at 2.85 and 1 at 2.99 Å)"}, "lowest_mixture_of_other_formulas": [{"formula": "LaRu2B2", "space_group": "Fddd", "share_of_atoms": 0.536, "formation_energy_eV_per_atom": -0.593, "structure_is_by_analogy": true}, {"formula": "LaB4", "space_group": "P4/mbm", "share_of_atoms": 0.357, "formation_energy_eV_per_atom": -0.623, "structure_is_from": "the Materials Project"}, {"formula": "La2Ru", "space_group": "Pnma", "share_of_atoms": 0.107, "formation_energy_eV_per_atom": -0.319, "structure_is_from": "OQMD"}], "energy_above_that_mixture_meV_per_atom": 120}, "structure": {"cell": {"a": 3.206, "b": 12.943, "c": 5.561}, "sites": [["La", "4c", 0, 0.0759, 0.25], ["Ru", "4c", 0, 0.3372, 0.25], ["B", "8f", 0, 0.255, 0.5906]], "relaxed_in": "r²SCAN", "before_relaxation": {"source": "a calculated one from the Alexandria database", "space_group": "Cmcm", "cell": {"a": 3.226, "b": 12.892, "c": 5.577}, "sites": [["La", "4c", 0, 0.0772, 0.25], ["Ru", "4c", 0, 0.3388, 0.25], ["B", "8f", 0, 0.2549, 0.5906]]}}, "notes_on_the_results": {"notes": ["Another structure of this formula, one built by analogy with a form of CeRuB₂, in space group Pnma, lies 13 meV per atom above the crystal.", "No lower state came from starting with parallel or opposed spins."]}, "run_times": {"relaxation_and_ground_state": ["The learned potential PET-MAD, first guess at the structure, which DFT may not use (8 atoms): 10 s on 4 vCPUs (Intel Xeon).", "r²SCAN single point, 8 runs (8 atoms): from 11 s (320 k-points, light settings) to 40 s (360 k-points, spin-polarised, light settings) on 4 vCPUs (Intel Xeon), summing to 3.1 min.", "r²SCAN single point, 4 runs (16 atoms, 160 k-points, spin-polarised, light settings): 7 to 16 s each on 16 vCPUs, summing to 46 s.", "r²SCAN relaxation (8 atoms, 360 k-points, 8 steps): 8 s on 16 vCPUs (AMD EPYC).", "r²SCAN single point with band energies (8 atoms, 360 k-points, bands at 330 k-points): 5 s on 16 vCPUs (AMD EPYC).", "Together these used 29 vCPU-minutes."]}}